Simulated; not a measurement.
{"formula": "Cu2HgSiSe4", "space_group": "I-42m", "property": "dielectric response", "method": {"name": "r²SCAN perturbation theory, at 0 K", "program": "dft", "known_error": "In our tests against measurements, in r²SCAN, electronic permittivities were typically 5% off (81 crystals)."}, "notes": ["The remaining notes are on the crystal's structure and ground state.", "The ground state's two gaps alone don't show whether spin–orbit coupling has inverted the bands.", "r²SCAN puts Cu's and Ag's filled d levels too high, so such a compound's gap is typically 0.6 to 1.1 eV too narrow, and can close."], "caution": "Some of these results are doubtful; see the notes after them.", "values": {"static_permittivity": null, "electronic_permittivity": null, "ionic_permittivity": null, "refractive_index": null, "principal_refractive_indices": null, "birefringence": null, "reflectance_below_the_gap": null, "electronic_polarisability_Å3_per_formula_unit": null, "static_permittivity_tensor": null, "electronic_permittivity_tensor": null, "born_charges_e": null, "infrared_active_frequencies_cm-1": null, "permittivity_that_each_adds": null, "other_optical_frequencies_cm-1": null, "highest_polar_longitudinal_frequency_cm-1": null}, "structure": {"cell": {"a": 5.754, "c": 10.881}, "sites": [["Cu", "4d", 0, 0.5, 0.25], ["Hg", "2a", 0, 0, 0], ["Si", "2b", 0, 0, 0.5], ["Se", "8i", 0.2211, 0.2211, 0.3674]], "relaxed_in": "r²SCAN", "starting_structure": "a calculated one from the Alexandria database"}, "ground_state": {"method": "r²SCAN", "program": "dft", "energy_above_hull_meV_per_atom": 0, "magnetic_order": "none"}, "notes_on_the_results": {"notes": ["The numbers that follow are only as calculated, and are too unsure to count as results. In r²SCAN the least direct gap is only 0.23 eV, which is too small for us to rely on the response to a field. The response to a field didn't converge with the k-points. The DFT code puts the error of ε∞ at 5.9.", "Electronic permittivity ε∞, with the ions held: 11.95 in the plane of a and b and 11.67 along c, with a mean of 11.86. Well below the gap and above the vibrations, the mean gives a refractive index of 3.444, and the birefringence is 0.041, with the lower index for a field along c.", "Born charges in e, as means over directions: Cu +1.05, Hg +2.93 (principal values +2.17, +3.31 and +3.31), Si +2.66 (principal values +2.23, +2.88 and +2.88), Se −1.92 (principal values −3.15, −1.57 and −1.06).", "Static permittivity, with the ions free and the cell held: 18.2 in the plane of a and b and 14.5 along c, with a mean of 16.9. Of the 5.09 that the ions add to the mean permittivity, 1.61 comes from the vibration at 129 cm⁻¹ (kinetic energy 44% Se, 34% Cu and 20% Hg), 1.38 from that at 35 cm⁻¹ (47% Hg, 28% Se and 25% Cu) and 0.60 from that at 370 cm⁻¹ (83% Si and 16% Se). The polar vibrations' mean frequency, weighted by what each adds and taken over inverse squares, is 60 cm⁻¹.", "Optical vibrations at Γ, without the longitudinal shift, in cm⁻¹: 35* (×2), 50*, 65, 98* (×2), 129* (×2), 138*, 170, 171, 176* (×2), 182*, 192* (×2), 198, 211, 370* (×2), 404*. Those marked * are infrared-active. The lowest optical vibration's kinetic energy is 47% Hg, 28% Se and 25% Cu, and the highest one's 84% Si and 15% Se. With the field that a long polar wave brings, the highest frequency in any direction is 411 cm⁻¹.", "Spin–orbit coupling may invert the bands, and these values, which leave it out, could then be far off."]}, "run_times": {"this_property": ["r²SCAN DFPT Γ-point phonons, permittivity and Born charges with their ground state (8 atoms, 200 k-points, 800-point k-mesh for the field's response in a reduced basis): 15 min on 16 vCPUs (AMD EPYC).", "r²SCAN DFPT permittivity and Born charges with their ground state (8 atoms, 864 k-points, 1,728-point k-mesh for the field's response in a reduced basis): 14 min on 16 vCPUs (AMD EPYC).", "Together these used 7.7 vCPU-hours."]}}